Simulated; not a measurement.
{"formula": "La5Rh2Sn", "space_group": "I4/mcm", "property": "a calculation that gave no result", "of": {"calculation": "magnetocrystalline anisotropy", "settings": {"functional": "r2SCAN", "self-consistent": false}}, "method": {"name": "magnetocrystalline anisotropy, for the crystal as relaxed in r²SCAN", "program": "dft"}, "caution": "The crystal's structure or ground state is in some doubt; see the notes after the results.", "structure": {"cell": {"a": 8.135, "c": 14.093}, "sites": [["La", "4c", 0, 0, 0], ["La", "16l", 0.1603, 0.6603, 0.1345], ["Rh", "8h", 0.3584, 0.8584, 0], ["Sn", "4a", 0, 0, 0.25]], "relaxed_in": "r²SCAN", "starting_structure": "a calculated one from the Alexandria database"}, "ground_state": {"method": "r²SCAN", "program": "dft", "energy_above_hull_meV_per_atom": 22, "magnetic_order": "ferromagnetic"}, "notes_on_the_results": {"notes": ["The anisotropy is not settled, since the spins' response to spin–orbit coupling could not be solved.", "The remaining notes are on the crystal's structure and ground state.", "DFT often gives a metal weak moments that the real one lacks, so this one's may not be real."]}, "run_times": {"this_calculation": ["r²SCAN single point with force-theorem magnetic anisotropy, stopped by an error (16 atoms, 5×5×5 k-mesh, spin-polarised): 94 s on 16 vCPUs (AMD EPYC)."]}}